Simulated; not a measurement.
{"formula": "C12H11FO4S", "space_group": "P-1", "property": "spin–orbit splittings at the band edges", "method": {"name": "r²SCAN with spin–orbit coupling", "program": "dft", "known_error": "In our tests on 11 semiconductors with no atom heavier than tellurium, r²SCAN's split-off energies were typically 5% under the measured ones (in Carrier and Wei, arXiv:cond-mat/0403409), while its gaps are usually too narrow, and its spin splittings have had only one test against measurement (Sakano et al., arXiv:1205.3005)."}, "notes": ["The bands, and so the gap, were made self-consistent with spin–orbit coupling, with no atom moved.", "The crystal has an inversion, which with time reversal keeps every level twofold, so no band's spins are split.", "Coordinates of k are in the reciprocal axes of the conventional cell.", "The remaining notes are on the crystal's structure and ground state.", "In a crystal of molecules, the gap in r²SCAN+rVV10 was typically 35 to 45% narrower than by G₀W₀ in our tests."], "structure": {"cell": {"a": 7.888, "b": 8.302, "c": 10.321, "alpha": 75.28, "beta": 80.39, "gamma": 65.34}, "sites": [["C", "2i", 0.0032, 0.1292, 0.2156], ["C", "2i", 0.0156, 0.7052, 0.0188], ["C", "2i", 0.0187, 0.7207, 0.4446], ["C", "2i", 0.0602, 0.2342, 0.1057], ["C", "2i", 0.1377, 0.9205, 0.8041], ["C", "2i", 0.1581, 0.7525, 0.0378], ["C", "2i", 0.2139, 0.8605, 0.9292], ["C", "2i", 0.2361, 0.0272, 0.7231], ["C", "2i", 0.3598, 0.0257, 0.8016], ["C", "2i", 0.4105, 0.3151, 0.7261], ["C", "2i", 0.4835, 0.573, 0.656], ["C", "2i", 0.4955, 0.1118, 0.774], ["H", "2i", 0.0371, 0.6287, 0.3796], ["H", "2i", 0.0388, 0.3758, 0.9002], ["H", "2i", 0.05, 0.6462, 0.5471], ["H", "2i", 0.0658, 0.089, 0.3106], ["H", "2i", 0.105, 0.7988, 0.4081], ["H", "2i", 0.2202, 0.7092, 0.1332], ["H", "2i", 0.4026, 0.6404, 0.7372], ["H", "2i", 0.3897, 0.4013, 0.3733], ["H", "2i", 0.3995, 0.9409, 0.3059], ["H", "2i", 0.3975, 0.6203, 0.571], ["H", "2i", 0.4296, 0.9207, 0.1369], ["O", "2i", 0.2404, 0.9847, 0.4801], ["O", "2i", 0.2475, 0.4087, 0.7083], ["O", "2i", 0.3487, 0.9256, 0.9274], ["O", "2i", 0.4549, 0.6208, 0.2978], ["S", "2i", 0.2242, 0.1279, 0.5518], ["F", "2i", 0.2008, 0.2808, 0.1195]], "relaxed_in": "r²SCAN+rVV10", "starting_structure": "a measured one from the Crystallography Open Database"}, "values": {"r²SCAN_gap_without_the_coupling_eV": 3.6, "r²SCAN_gap_with_the_coupling_eV": 3.6, "valence_top_at": "near k = (0.5, 0.33, 0)", "conduction_bottom_at": "zone-boundary point k = (0, 0.5, 0.5)", "valence_spin_splitting_meV": 0, "valence_spin_splitting_coefficient_α_eV_Å": 0, "conduction_spin_splitting_meV": 0, "conduction_spin_splitting_coefficient_α_eV_Å": 0}, "ground_state": {"method": "r²SCAN+rVV10", "program": "dft", "energy_above_hull_meV_per_atom": 271, "magnetic_order": "none"}, "notes_on_the_results": {"notes": ["Without the coupling, neither edge is a threefold level that lies clear of the other bands, so no split-off energy is given."]}, "run_times": {"this_property": ["r²SCAN single point, 2 runs (58 atoms): 10 s (18 k-points) and 27 s (80 k-points) on 16 vCPUs (Intel Xeon).", "r²SCAN single point with band energies, 3 runs (58 atoms, 18 k-points): from 12 s (bands at 61 k-points) to 14 s (bands at 88 k-points) on 16 vCPUs (AMD EPYC), summing to 39 s.", "r²SCAN+SOC single point with band energies (58 atoms, 18 k-points, with a search for the band edges over many further k-points): 15 s on 16 vCPUs (AMD EPYC).", "Together these used 24 vCPU-minutes."]}}